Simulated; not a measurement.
{"formula": "Pd", "space_group": "Fm-3m", "property": "dilute substitutional solute", "of": {"solute": "Fe"}, "method": {"name": "r²SCAN supercell, relaxed in a fixed cell and corrected for its strain", "program": "dft", "known_error": "In pure non-magnetic metals, plain r²SCAN missed 22 measured heats of solution by 0.13 eV on average and up to 0.5, 32 changes of volume by 0.6 Å³ and up to 3.8, with transition metals' the worst, and 18 bindings with a vacancy by 0.07 eV and up to 0.2, and all three heats at saturation were 0.3 to 0.7 eV too high; no magnet was checked in this functional."}, "notes": ["One atom of Fe took the place of one of Pd in a ferromagnetic supercell of 48 atoms that repeats every 9.6 Å, and the atoms were relaxed in the fixed cell.", "No site between the atoms was calculated. Each relaxation kept its starting symmetry, so a lower form with less would have been missed. Zero-point motion and the entropy of vibrations are left out."], "caution": "Some of these results are doubtful; see the notes after them.", "structure": {"cell": {"a": 3.912}, "sites": [["Pd", "4a", 0, 0, 0]], "relaxed_in": "r²SCAN", "starting_structure": "a measured one from the Crystallography Open Database"}, "values": {"replaces": "Pd", "heat_of_solution_from_its_element_eV": -0.91, "heat_of_solution_at_saturation_eV": 0.03, "change_of_volume_Å3_per_solute_atom": -2.4, "solute_moment_μB": 3.6}, "ground_state": {"method": "r²SCAN", "program": "dft", "energy_above_hull_meV_per_atom": 0, "magnetic_order": "ferromagnetic"}, "notes_on_the_results": {"notes": ["Its heat of solution is −0.91 eV, counted from ferromagnetic bcc Fe (space group Im-3m), so dissolving it gives off heat. At saturation the heat is 0.03 eV, with a chemical potential, counted from the element at 0 K, of −0.93 eV for Fe, in equilibrium with solid FePd₈ from OQMD. With little or no cost even then, it may dissolve far beyond the dilute limit, or form a compound that isn't listed. r²SCAN puts the magnetic metal Fe too low in energy beside many of its compounds, so a heat that is counted from it may be some tenths of an eV too high, above all where the solute loses its moment.", "Relaxing moves the nearest atoms: 12 Pd by 0.04 Å inwards on average. By the cell's stress and the host's bulk modulus, each atom of Fe would shrink the crystal by 2.4 Å³, or 16% of a mean atom's volume. The Fe has a moment of 3.62 μB, along the host's. It changes the crystal's net moment by +2.21 μB.", "The real host may have no moments, and any that they induce on the solute would then be false too.", "The remaining notes are on the crystal's structure and ground state.", "Learned potentials relaxed some other structures of this formula and put them higher, and DFT didn't calculate them, so one may still be lower.", "DFT often gives a metal weak moments that the real one lacks, so this one's may not be real."]}, "run_times": {"this_property": ["Choice of a supercell: 4 s on 16 vCPUs (AMD EPYC).", "r²SCAN single point, 3 runs (1 atom, 10,368 k-points, spin-polarised): 42 to 52 s each on 4 vCPUs (AMD EPYC), summing to 2.3 min.", "r²SCAN single point, 3 runs (48 atoms, spin-polarised): from 66 s (3×3×3 k-mesh) to 8.0 min (6×6×6 k-mesh) on 16 vCPUs, summing to 10 min.", "r²SCAN relaxation in a fixed cell, 2 runs (48 atoms, 3×3×3 k-mesh, spin-polarised): 61 s (3 steps) and 95 s (4 steps) on 16 vCPUs (AMD EPYC).", "Together these used 3.6 vCPU-hours.", "Its runs, timed or not, include those on the perfect crystal, but not any shared ones behind its elements' energies and its competing phases."]}}